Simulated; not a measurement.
{"formula": "LiPuCl6", "space_group": "P-31m", "property": "relaxed structure and formation energy", "method": {"name": "r²SCAN+rVV10", "program": "dft", "known_error": "On compounds of Pa to Cm in our tests, with or without rVV10, it missed over 50 measured formation enthalpies by 0.07 to 0.08 eV per atom and 147 volumes by 2.2% on average."}, "notes": ["A learned potential took the relaxation's first steps, and DFT finished it. No distortion of lower symmetry was looked for, except any that an order of spins or orbitals brings, so the crystal may be unstable against one.", "The values with spin–orbit coupling rest on a further run, with no atom moved and the spins started along c. All the others leave it out. With Pa to Cm we haven't tested the coupling's effect on the formation energy against measurement, and it can differ much between functionals and between programs.", "The hull is built from a list of measured and predicted phases of these elements, in the same method. Most of those were relaxed by a learned potential and then loosely by DFT, which in a few left the potential's cell as it was.", "In our tests the cohesive energies of Th to Cm missed by up to 1 eV per atom.", "The density takes Pu's mass number as 244.", "The formation energy is relative to bcc Li, distorted δ-Pu (not its usual form, antiferromagnetic in r²SCAN+rVV10, unlike the real metal) and Cl₂ molecules.", "Our list of phases has no other structure of this formula, so none was compared.", "A partly filled 5f shell has several states in r²SCAN, and a calculation can end in one that is up to 0.1 eV per atom above the lowest, with another gap and another ranking of the magnetic orders.", "The moments on plutonium are the spins alone, without the orbital moment, which opposes the spin and is usually as large or larger. The real moments on plutonium, and their order, may be quite different, or they may vanish.", "Plutonium has no stable isotope, so this crystal is radioactive.", "Its gap is called direct or indirect in the zone of the magnetic cell, which is twice as large as the crystal's primitive cell and folds its bands. r²SCAN puts the filled 5f levels of plutonium too high and the empty ones too low, so the real gap may be much wider than r²SCAN's, as it was by 1.5 to 2 eV in our tests of three dioxides.", "r²SCAN+rVV10 can choose the wrong magnetic order, or give one to a crystal that really has none."], "caution": "Some of these results are doubtful; see the notes after them.", "values": {"formation_energy_eV_per_atom": -1.801, "energy_above_hull_meV_per_atom": 101, "cohesive_energy_eV_per_atom": 3.45, "band_gap_eV": 0.99, "gap_is_direct": false, "least_direct_gap_eV": 1.04, "density_g_per_cm3": 3.59, "volume_Å3_per_atom": 26.82, "magnetic_order": "antiferromagnetic", "kind_of_order_is_decided_in_this_method": false, "net_moment_μB_per_formula_unit": 0.0, "formation_energy_with_spin_orbit_eV_per_atom": -1.849, "band_gap_with_spin_orbit_eV": 1.04, "dimensions_of_bonding": 1, "is_polar": false, "nearest_neighbours_Å": {"Pu–Cl": 2.52, "Li–Cl": 2.56}, "neighbours": {"Li": "6 Cl at 2.56 Å [LiCl₆ octahedron, angles 83 to 97°]", "Pu": "6 Cl at 2.52 Å [PuCl₆ octahedron, angles 85 to 95°]", "Cl": "1 Pu at 2.52 Å and 1 Li at 2.56 Å"}, "shortest_distances_of_other_pairs_Å": {"Li–Pu": 3.21}, "lowest_mixture_of_other_formulas": [{"formula": "PuCl4", "space_group": "C2/c", "share_of_atoms": 0.625, "formation_energy_eV_per_atom": -2.151, "structure_is_by_analogy": true}, {"formula": "LiCl", "space_group": "Fm-3m", "share_of_atoms": 0.25, "formation_energy_eV_per_atom": -2.126, "structure_is_from": "the Materials Project"}, {"formula": "Cl2", "space_group": "Cmce", "share_of_atoms": 0.125, "formation_energy_eV_per_atom": -0.207, "structure_is_from": "the Materials Project"}], "energy_above_that_mixture_meV_per_atom": 101}, "structure": {"cell": {"a": 6.217, "c": 6.411}, "sites": [["Li", "1a", 0, 0, 0], ["Pu", "1b", 0, 0, 0.5], ["Cl", "6k", 0.3165, 0, 0.2555]], "relaxed_in": "r²SCAN+rVV10", "before_relaxation": {"source": "a calculated one from the Alexandria database", "space_group": "P-31m", "cell": {"a": 6.967, "c": 6.539}, "sites": [["Li", "1a", 0, 0, 0], ["Pu", "1b", 0, 0, 0.5], ["Cl", "6k", 0.2845, 0, 0.261]]}}, "notes_on_the_results": {"notes": ["The lowest orders that were compared lie within 1 meV per magnetic atom of each other, so in this method the crystal would order only below about 10 K, if at all, unless other pairs of spins couple more strongly.", "Through its 6 Cl, Li shares faces with 2 Pu. Through its 6 Cl, Pu shares faces with 2 Li.", "The strongest bonds, judged by their lengths, form chains, and the shortest contact between those is Cl–Cl at 3.68 Å.", "The magnetic order is undecided, since the lowest states are too close to rank with confidence.", "The gap depends on the order: in r²SCAN+rVV10 and on the same k-points, another state, with a net moment of 3.0 μB per formula unit, has a gap that is 0.11 eV narrower."]}, "run_times": {"relaxation_and_ground_state": ["The learned potential PET-OMat, first guess at the structure, which DFT may not use (8 atoms): 9 s on 4 vCPUs (AMD EPYC).", "r²SCAN+rVV10 single point, 10 runs (8 atoms, spin-polarised): from 12 s (5×5×5 k-mesh, light settings) to 69 s (192 k-points, light settings) on 4 vCPUs, summing to 6.6 min.", "r²SCAN+rVV10 single point, 6 runs (16 atoms, spin-polarised, light settings): from 14 s (75 k-points) to 47 s (90 k-points) on 16 vCPUs (Intel Xeon), summing to 2.8 min.", "r²SCAN+rVV10 relaxation, 4 runs (spin-polarised): from 15 s (8 atoms, 6×6×6 k-mesh, 2 steps) to 87 s (16 atoms, 108 k-points, 2 steps) on 16 vCPUs, summing to 3.6 min.", "r²SCAN+rVV10 single point with band energies, 4 runs (16 atoms, spin-polarised): from 33 s (108 k-points, bands at 12 k-points) to 56 s (108 k-points, bands at 127 k-points) on 16 vCPUs (Intel Xeon), summing to 3.1 min.", "r²SCAN+rVV10+SOC single point with band energies (16 atoms, 36 k-points, bands at 12 k-points): 4.3 min on 16 vCPUs (Intel Xeon).", "Together these used 4.1 vCPU-hours."]}}